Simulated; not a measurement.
{"formula": "C3H8NO5P", "space_group": "P2_1/c", "property": "Bader charges", "method": {"name": "r²SCAN+rVV10, with Bader's analysis of the density", "program": "our DFT code", "known_error": "In our tests on over 100 crystals, our DFT code's and VASP's mean charges of an element differed by 0.01 e in the median, and by about 0.3 e at most, in perchlorates, where our DFT code's match a calculation with all the electrons."}, "notes": ["Sites are numbered by element in the order of the structure's list, and are given only where an element's atoms differ by 0.05 e or more.", "A Bader charge is not an oxidation state: in a salt it's usually smaller, and in an alloy it also counts how the atoms share the space.", "Our own script averages the atoms' charges, and gives any maximum of the density on a bond between two like atoms of a non-metal or metalloid to those atoms.", "The remaining notes are on the crystal's structure and ground state.", "In a crystal of molecules, the gap in r²SCAN+rVV10 was typically 35 to 45% narrower than by G₀W₀ in our tests."], "values": {"mean_charges_e": {"C": 0.55, "H": 0.35, "P": 3.68, "O": -1.4, "N": -1.14}, "charges_of_unlike_sites_e": {"C1": 1.73, "C2": 0.28, "C3": -0.36, "H1": 0.12, "H2": 0.1, "H3": 0.67, "H4": 0.11, "H5": 0.52, "H6": 0.11, "H7": 0.53, "H8": 0.66, "O1": -1.25, "O2": -1.24, "O3": -1.53, "O4": -1.53, "O5": -1.47}, "mean_basin_volumes_Å3": {"C": 7.6, "H": 3.8, "P": 3.4, "O": 17.2, "N": 9.9}}, "structure": {"cell": {"a": 8.659, "b": 7.862, "c": 9.648, "beta": 107.09}, "sites": [["C", "4e", 0.0137, 0.1084, 0.3512], ["C", "4e", 0.1171, 0.0384, 0.2625], ["C", "4e", 0.3423, 0.2467, 0.3237], ["H", "4e", 0.0828, 0.0945, 0.1542], ["H", "4e", 0.0982, 0.5987, 0.7515], ["H", "4e", 0.2161, 0.6132, 0.1594], ["H", "4e", 0.2677, 0.1687, 0.8666], ["H", "4e", 0.3189, 0.0232, 0.4396], ["H", "4e", 0.3235, 0.2229, 0.7097], ["H", "4e", 0.3525, 0.5068, 0.7776], ["H", "4e", 0.5044, 0.614, 0.3893], ["P", "4e", 0.4471, 0.7236, 0.5721], ["O", "4e", 0.0685, 0.1745, 0.4696], ["O", "4e", 0.1393, 0.5872, 0.2193], ["O", "4e", 0.3515, 0.6203, 0.0865], ["O", "4e", 0.3951, 0.5543, 0.6162], ["O", "4e", 0.4521, 0.7218, 0.4096], ["N", "4e", 0.2907, 0.0679, 0.3332]], "relaxed_in": "r²SCAN+rVV10", "starting_structure": "a measured one from the Crystallography Open Database"}, "ground_state": {"method": "r²SCAN+rVV10", "program": "our DFT code", "energy_above_hull_meV_per_atom": 156, "magnetic_order": "none"}, "notes_on_the_results": {"notes": ["The basins leave out 2% of the cell, where the density is under 0.001 electrons per bohr³."]}, "run_times": {"this_property": ["Our DFT code, r²SCAN+rVV10 single point with Bader charges (72 atoms, 60 k-points): 25 s on 16 vCPUs (AMD EPYC)."]}}